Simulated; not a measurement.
{"formula": "LaYO3", "space_group": "Pnma", "property": "self-trapping of a carrier as a small polaron", "of": {"carrier": "electron"}, "method": {"name": "r²SCAN supercell at one k-point, searched from several distortions in PBEsol, with the carrier's self-interaction avoided by taking its energy from an orbital of the distorted, neutral cell and its forces from a run with a twentieth of it, and corrected for the cell's size", "program": "VASP 6.6.1, with our DFT code for the permittivities, and pydefect 0.10.1 for the correction", "known_error": "In 34 cases in oxides and halides, of which only three were free holes, it agreed with measurement on whether a carrier traps itself."}, "notes": ["The remaining notes are on the crystal's structure and ground state.", "The gap in r²SCAN is typically 20 to 30% too narrow, by our tests."], "caution": "Some of these results are doubtful; see the notes after them.", "structure": {"cell": {"a": 6.089, "b": 8.526, "c": 5.884}, "sites": [["La", "4c", 0.049, 0.25, 0.4843], ["Y", "4a", 0, 0, 0], ["O", "4c", 0.4405, 0.25, 0.6296], ["O", "8d", 0.1937, 0.569, 0.692]], "relaxed_in": "r²SCAN", "starting_structure": "a calculated one from the Materials Project"}, "values": {"trapping_energy_eV": null}, "ground_state": {"method": "r²SCAN", "program": "our DFT code", "energy_above_hull_meV_per_atom": 16, "magnetic_order": "none"}, "notes_on_the_results": {"notes": ["The supercell has 80 atoms, and its images lie 11.8 Å apart. In that cell, at one mean-value k-point, away from Γ, VASP relaxed three starting distortions with PBEsol, and then with r²SCAN the lowest that stayed localised. In r²SCAN, at that k-point, the undistorted cell's lowest empty orbital is 69% on La and 30% on Y, counting only what lies within spheres about the atoms, which would miss much of it if it is s-like. The electron's level is the energy of the lowest empty orbital of the distorted, neutral cell.", "Self-trapping energy: not settled, since the electron is bound by 0.61 eV on La, whose empty 4f levels r²SCAN puts too low, so neither the site nor the energy can be trusted.", "In the lowest state whose relaxation finished in r²SCAN, the electron traps itself and gains 0.61 eV over a free one at the conduction-band bottom, and its level lies 1.71 eV below that edge. These numbers, and the structure below, are only for information and may be wrong.", "90% of its orbital is on one La. The La's 8 bonds to O, of 2.36 to 3.11 Å, change by between −0.02 and +0.18 Å.", "These energies already include pydefect's correction for the cell's small size, mostly for the ions' polarisation beyond it. It lowers the electron's energy by 0.39 eV and deepens its level by 0.78 eV, but those parts depend on the supercell. The correction uses a high-frequency permittivity of 4.1 to 4.4 by axis, and a static permittivity of 29 to 58 by axis."]}, "run_times": {"this_property": ["Our DFT code, r²SCAN single point (20 atoms, 36 k-points): 6 s on 4 vCPUs (AMD EPYC 9R45).", "Our DFT code, r²SCAN DFPT Γ-point phonons, permittivity and Born charges with their ground state (20 atoms, 36 k-points, further k-points of its own for the field's response): 5 s on one H100 GPU.", "pydefect, finite-size charge corrections, 4 runs: 3 to 7 s each on 4 vCPUs, summing to 17 s."]}}